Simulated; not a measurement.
{"pair": "Na–Tl", "atomic_numbers": [11, 81], "series": ["Short-range repulsion between Na and another atom", "Short-range repulsion between Tl and another atom"], "about": "The energy of two neutral atoms as they're pushed together, over that of the separate atoms in the same method. It sets how an ion scatters and slows in plasma etching, sputtering and implantation. Each value is that of the lowest electronic state found with the nuclei at rest. A real collision can be too fast to stay in that state, and can eject electrons, and in a solid the neighbours change the last few eV.", "method": "All-electron calculations in PySCF, spin-unrestricted, with scalar relativity (spin-free X2C), Gaussian nuclei, density fitting and no spin–orbit coupling. The basis is Dyall's uncontracted all-electron triple-zeta one, to which we added even-tempered diffuse functions, and d and f functions in its gaps. It has no counterpoise correction. Of the functionals, r²SCAN is the main one, and only ωB97M-V has a term for dispersion.", "search": "At each distance r²SCAN searched the spins and the numbers of filled σ, π, δ and φ orbitals, in the like double-zeta basis, with real orbitals and the symmetry C2v. It moved one electron at a time, tried the neighbouring distances' configurations and orbitals, and tried opposite spins on the two atoms. The other methods ranked up to twelve of its configurations within 2 eV of its lowest, in that basis. Its own lowest few and each of theirs were then run in the triple-zeta basis, where each method gives its lowest. They all start from r²SCAN's orbitals, so they can miss a state that it puts higher or lacks, as where Hartree–Fock would part the two spins further, or slide into another of the same symmetry. No solution's stability was tested, so one may be a saddle point, and too high. For each free atom, up to eight within 2 eV were run in every method. A d-block atom was also run from every high-spin filling of its s and d orbitals, and of their hybrids. Under about 100 eV, Hartree–Fock then made a like search of its own for the pair, and gives the lower of its two results. MP2 and CCSD(T) weren't run on that search's states.", "correlated_methods": "CCSD(T) is unrestricted MP2 in the triple-zeta basis, plus the difference between CCSD(T) and MP2 in the double-zeta one, without its highest empty orbitals. For the pair it's the lowest over the configurations that are lowest in r²SCAN, ωB97M-V or MP2. A run with an amplitude over 0.6 has broken down, and isn't counted, for the pair or for an atom. CCSD(T) also needs the same Hartree–Fock determinant in both bases. So under 100 eV it isn't given where a jump in the difference between their MP2 correlation energies suggests otherwise, as at about 0.2% of points. MP2 and CCSD(T) correlate the outer 20 of the 92 electrons, and are given only at distances where a gap still lies between those and the rest. In MP2 tests of four heavy pairs that freeze shallow shells, that raised the repulsion by up to 4% at 20 to 110 eV, and by up to 16% at a few eV.", "formulas": "ZBL, Kr–C and Molière aren't calculations of this pair. They're the general screened Coulomb formulas that simulators of sputtering and implantation use, with the last two on Firsov's screening length, as in SDTrimSP's manual (Mutzke et al., report IPP 2019-02).", "numerical_checks": "A sample of 89 pairs was searched again, about twice as widely. Atoms with open d shells are the hardest to search, and there is one such atom in 39 of those pairs, and two in 14. Of the sample's 1845 distances, the second search was over 0.05 eV lower at 5 (at worst by 0.08 eV, for Mg–La at 2.2 Å, or 4% of its energy of 2.11 eV), and the first at 4 (at worst by 0.12 eV, for Br–Zr at 2 Å, or 7.1% of its energy of -1.67 eV). At 24 test geometries of 12 pairs, a much finer grid, exact integrals on the same density, and dropping fewer nearly dependent functions each moved r²SCAN's repulsion by at most 0.004 eV, and at most 0.7%.", "lab_check": "This sort of pair hasn't been checked against measurements, which we have only for pairs of noble gases. Pairs of noble gases missed our check against 26 curves of 14 pairs, which were fitted to the scattering of fast beams between 1954 and 1974, and mostly come from one review (Leonas, Sov. Phys. Usp. 15, 266 (1973)). At the middles of those curves, from 0.4 to 78 eV, r²SCAN's closest approach is off by a mean 5.4% (the mark was 5%, the signed mean is +3.7% and the worst 13%), CCSD(T)'s by 5.4% and the ZBL formula's by 9.7%. In its changes between pairs, of a mean 0.61 Å, r²SCAN is off by 21% (the mark was a third), with the right sign in 219 of the 222 over 0.1 Å.", "doubts": ["All the methods lack spin–orbit coupling, which is strong in Tl. In rough tests of six pairs with W, Pt, Pb or Bi (smeared r²SCAN without spin, in the double-zeta basis), it raised the repulsion by 8 to 48% at 2 to 5 eV, and moved it by up to 5% near 35 eV, and by at most 0.6% over 200 eV. So the last few eV are probably too low, and the free atom's spin needn't be the real one's."], "free_atoms_in_r²SCAN": {"Na": {"spin": 1, "highest_filled_level_eV": -3.11}, "Tl": {"spin": 1, "highest_filled_level_eV": -2.89}}, "energies_eV": [{"distance_Å": 0.25, "r²SCAN": 8502.4, "LDA": 8488.4, "PBE0": 8499.8, "ωB97M-V": 8502.8, "Hartree–Fock": 8509.1, "ZBL": 9127.6, "Kr–C": 8486.2, "Molière": 8576.2}, {"distance_Å": 0.3, "r²SCAN": 5463.9, "LDA": 5452.6, "PBE0": 5462.0, "ωB97M-V": 5463.9, "Hartree–Fock": 5469.5, "ZBL": 5903.1, "Kr–C": 5483.4, "Molière": 5763.7}, {"distance_Å": 0.35, "r²SCAN": 3690.9, "LDA": 3680.6, "PBE0": 3689.3, "ωB97M-V": 3691.2, "Hartree–Fock": 3696.7, "ZBL": 3986.1, "Kr–C": 3691.9, "Molière": 4051.7}, {"distance_Å": 0.4, "r²SCAN": 2588.8, "LDA": 2579.7, "PBE0": 2587.4, "ωB97M-V": 2589.2, "Hartree–Fock": 2594.0, "ZBL": 2783.9, "Kr–C": 2565.4, "Molière": 2938.7}, {"distance_Å": 0.45, "r²SCAN": 1859.9, "LDA": 1851.9, "PBE0": 1858.7, "ωB97M-V": 1860.3, "Hartree–Fock": 1864.4, "ZBL": 1997.6, "Kr–C": 1828.6, "Molière": 2179.7}, {"distance_Å": 0.5, "r²SCAN": 1357.6, "LDA": 1350.6, "PBE0": 1356.6, "ωB97M-V": 1358.2, "Hartree–Fock": 1361.8, "MP2": 1361.7, "CCSD(T)": 1361.7, "ZBL": 1465.5, "Kr–C": 1331.2, "Molière": 1643.6}, {"distance_Å": 0.6, "r²SCAN": 757.0, "LDA": 751.3, "PBE0": 756.2, "ωB97M-V": 757.2, "Hartree–Fock": 760.8, "ZBL": 830.8, "Kr–C": 742.3, "Molière": 967.6}, {"distance_Å": 0.7, "r²SCAN": 448.9, "LDA": 444.3, "PBE0": 448.2, "ωB97M-V": 449.0, "Hartree–Fock": 451.9, "ZBL": 496.2, "Kr–C": 436.3, "Molière": 588.2}, {"distance_Å": 0.8, "r²SCAN": 280.4, "LDA": 276.5, "PBE0": 279.8, "ωB97M-V": 280.4, "Hartree–Fock": 283.1, "ZBL": 308.1, "Kr–C": 266.6, "Molière": 365.5}, {"distance_Å": 0.9, "r²SCAN": 181.4, "LDA": 178.3, "PBE0": 181.1, "ωB97M-V": 181.7, "Hartree–Fock": 183.6, "MP2": 183.0, "CCSD(T)": 183.0, "ZBL": 197.2, "Kr–C": 167.7, "Molière": 230.8}, {"distance_Å": 1.0, "r²SCAN": 118.2, "LDA": 115.6, "PBE0": 118.1, "ωB97M-V": 118.7, "Hartree–Fock": 119.8, "MP2": 119.3, "CCSD(T)": 119.4, "ZBL": 129.4, "Kr–C": 107.8, "Molière": 147.6}, {"distance_Å": 1.1, "r²SCAN": 76.52, "LDA": 74.51, "PBE0": 76.51, "ωB97M-V": 76.81, "Hartree–Fock": 78.36, "MP2": 77.18, "CCSD(T)": 77.2, "ZBL": 86.67, "Kr–C": 70.45, "Molière": 95.38}, {"distance_Å": 1.2, "r²SCAN": 49.96, "LDA": 48.45, "PBE0": 50.05, "ωB97M-V": 50.22, "Hartree–Fock": 51.38, "MP2": 50.35, "CCSD(T)": 50.38, "ZBL": 59.16, "Kr–C": 46.64, "Molière": 62.13}, {"distance_Å": 1.3, "r²SCAN": 33.08, "LDA": 31.93, "PBE0": 33.24, "ωB97M-V": 33.33, "Hartree–Fock": 34.27, "MP2": 33.33, "CCSD(T)": 33.37, "ZBL": 41.08, "Kr–C": 31.18, "Molière": 40.76}, {"distance_Å": 1.4, "r²SCAN": 22.25, "LDA": 21.35, "PBE0": 22.45, "ωB97M-V": 22.49, "Hartree–Fock": 23.31, "MP2": 22.44, "CCSD(T)": 22.48, "ZBL": 28.97, "Kr–C": 21.01, "Molière": 26.9}, {"distance_Å": 1.5, "r²SCAN": 15.18, "LDA": 14.45, "PBE0": 15.41, "ωB97M-V": 15.41, "Hartree–Fock": 16.17, "MP2": 15.34, "CCSD(T)": 15.4, "ZBL": 20.72, "Kr–C": 14.25, "Molière": 17.84}, {"distance_Å": 1.6, "r²SCAN": 10.47, "LDA": 9.884, "PBE0": 10.71, "ωB97M-V": 10.7, "Hartree–Fock": 11.42, "MP2": 10.63, "CCSD(T)": 10.7, "ZBL": 15.01, "Kr–C": 9.72, "Molière": 11.89}, {"distance_Å": 1.8, "r²SCAN": 5.099, "LDA": 4.627, "PBE0": 5.342, "ωB97M-V": 5.302, "Hartree–Fock": 5.959, "MP2": 5.257, "CCSD(T)": 5.331, "ZBL": 8.163, "Kr–C": 4.579, "Molière": 5.337}, {"distance_Å": 2.0, "r²SCAN": 2.369, "LDA": 1.953, "PBE0": 2.532, "ωB97M-V": 2.594, "Hartree–Fock": 3.209, "MP2": 2.483, "CCSD(T)": 2.552, "ZBL": 4.616, "Kr–C": 2.186, "Molière": 2.426}, {"distance_Å": 2.2, "r²SCAN": 0.892, "LDA": 0.571, "PBE0": 1.038, "ωB97M-V": 1.1, "Hartree–Fock": 1.639, "MP2": 1.03, "CCSD(T)": 1.081, "ZBL": 2.694, "Kr–C": 1.055, "Molière": 1.114}, {"distance_Å": 2.4, "r²SCAN": 0.107, "LDA": -0.192, "PBE0": 0.238, "ωB97M-V": 0.252, "Hartree–Fock": 0.766, "MP2": 0.262, "CCSD(T)": 0.253, "ZBL": 1.611, "Kr–C": 0.514, "Molière": 0.516}, {"distance_Å": 2.6, "r²SCAN": -0.297, "LDA": -0.695, "PBE0": -0.208, "ωB97M-V": -0.314, "Hartree–Fock": 0.291, "MP2": -0.182, "CCSD(T)": -0.299, "ZBL": 0.982, "Kr–C": 0.252, "Molière": 0.24}, {"distance_Å": 2.8, "r²SCAN": -0.487, "LDA": -0.956, "PBE0": -0.526, "ωB97M-V": -0.612, "Hartree–Fock": 0.047, "MP2": -0.473, "CCSD(T)": -0.601, "ZBL": 0.608, "Kr–C": 0.124, "Molière": 0.113}], "closest_approach": {"about": "The turning point of a head-on collision with that energy in the centre-of-mass frame, by interpolating each method's energies.", "values": [{"energy_eV": 1, "distance_Å": {"r²SCAN": 2.18, "LDA": 2.124, "PBE0": 2.207, "ωB97M-V": 2.219, "Hartree–Fock": 2.334, "MP2": 2.206, "CCSD(T)": 2.215, "ZBL": 2.593, "Kr–C": 2.215, "Molière": 2.228}, "formulas'_errors_in_%_of_r²SCAN's_distance": {"ZBL": 18.9, "Kr–C": 1.6, "Molière": 2.2}, "of_the_methods_but_Hartree–Fock": {"spread_in_%_of_r²SCAN's_distance": 4.4, "against_ZBL": "all stop the atoms closer together"}}, {"energy_eV": 3, "distance_Å": {"r²SCAN": 1.941, "LDA": 1.905, "PBE0": 1.956, "ωB97M-V": 1.961, "Hartree–Fock": 2.021, "MP2": 1.951, "CCSD(T)": 1.958, "ZBL": 2.159, "Kr–C": 1.914, "Molière": 1.946}, "formulas'_errors_in_%_of_r²SCAN's_distance": {"ZBL": 11.2, "Kr–C": -1.4, "Molière": 0.2}, "of_the_methods_but_Hartree–Fock": {"spread_in_%_of_r²SCAN's_distance": 2.9, "against_ZBL": "all stop the atoms closer together"}}, {"energy_eV": 10, "distance_Å": {"r²SCAN": 1.613, "LDA": 1.597, "PBE0": 1.62, "ωB97M-V": 1.619, "Hartree–Fock": 1.639, "MP2": 1.617, "CCSD(T)": 1.619, "ZBL": 1.732, "Kr–C": 1.593, "Molière": 1.643}, "formulas'_errors_in_%_of_r²SCAN's_distance": {"ZBL": 7.4, "Kr–C": -1.3, "Molière": 1.9}, "of_the_methods_but_Hartree–Fock": {"spread_in_%_of_r²SCAN's_distance": 1.4, "against_ZBL": "all stop the atoms closer together"}}, {"energy_eV": 30, "distance_Å": {"r²SCAN": 1.324, "LDA": 1.315, "PBE0": 1.326, "ωB97M-V": 1.326, "Hartree–Fock": 1.334, "MP2": 1.326, "CCSD(T)": 1.327, "ZBL": 1.39, "Kr–C": 1.31, "Molière": 1.374}, "formulas'_errors_in_%_of_r²SCAN's_distance": {"ZBL": 4.9, "Kr–C": -1.1, "Molière": 3.7}, "of_the_methods_but_Hartree–Fock": {"spread_in_%_of_r²SCAN's_distance": 0.8, "against_ZBL": "all stop the atoms closer together"}}, {"energy_eV": 100, "distance_Å": {"r²SCAN": 1.038, "LDA": 1.033, "PBE0": 1.038, "ωB97M-V": 1.039, "Hartree–Fock": 1.043, "MP2": 1.041, "CCSD(T)": 1.041, "ZBL": 1.064, "Kr–C": 1.017, "Molière": 1.089}, "formulas'_errors_in_%_of_r²SCAN's_distance": {"ZBL": 2.4, "Kr–C": -2.0, "Molière": 4.9}, "of_the_methods_but_Hartree–Fock": {"spread_in_%_of_r²SCAN's_distance": 0.7, "against_ZBL": "all stop the atoms closer together"}}, {"energy_eV": 300, "distance_Å": {"r²SCAN": 0.785, "LDA": 0.782, "PBE0": 0.785, "ωB97M-V": 0.785, "Hartree–Fock": 0.787, "ZBL": 0.806, "Kr–C": 0.775, "Molière": 0.843}, "formulas'_errors_in_%_of_r²SCAN's_distance": {"ZBL": 2.6, "Kr–C": -1.2, "Molière": 7.3}, "of_the_methods_but_Hartree–Fock": {"spread_in_%_of_r²SCAN's_distance": 0.4, "against_ZBL": "all stop the atoms closer together"}}, {"energy_eV": 1000, "distance_Å": {"r²SCAN": 0.551, "LDA": 0.55, "PBE0": 0.551, "ωB97M-V": 0.551, "Hartree–Fock": 0.552, "ZBL": 0.566, "Kr–C": 0.548, "Molière": 0.594}, "formulas'_errors_in_%_of_r²SCAN's_distance": {"ZBL": 2.8, "Kr–C": -0.6, "Molière": 7.7}, "of_the_methods_but_Hartree–Fock": {"spread_in_%_of_r²SCAN's_distance": 0.2, "against_ZBL": "all stop the atoms closer together"}}, {"energy_eV": 3000, "distance_Å": {"r²SCAN": 0.3787, "LDA": 0.3783, "PBE0": 0.3786, "ωB97M-V": 0.3787, "Hartree–Fock": 0.379, "ZBL": 0.3892, "Kr–C": 0.378, "Molière": 0.3967}, "formulas'_errors_in_%_of_r²SCAN's_distance": {"ZBL": 2.8, "Kr–C": -0.2, "Molière": 4.7}, "of_the_methods_but_Hartree–Fock": {"spread_in_%_of_r²SCAN's_distance": 0.1, "against_ZBL": "all stop the atoms closer together"}}]}, "momentum_transfer_cross_section": {"about": "The classical scattering integral of 1 − cos θ over the impact area, at that energy in the centre-of-mass frame, by our own quadrature. A calculated curve counts only where it's positive, so the pair's attraction is left out. The nuclear stopping is the energy that the moving atom loses to one at rest, integrated over the impact area, and so is that area times half its loss in a head-on collision. It's for the elements' mean masses, and leaves out electronic stopping.", "values": [{"energy_eV": 100, "area_Å²": {"r²SCAN": 3.94, "LDA": 3.9, "PBE0": 3.94, "ωB97M-V": 3.94, "Hartree–Fock": 3.97, "MP2": 3.95, "CCSD(T)": 3.95, "ZBL": 4.18, "Kr–C": 3.81, "Molière": 4.3}, "formulas'_errors_in_%_of_r²SCAN's_area": {"ZBL": 6.3, "Kr–C": -3.3, "Molière": 9.3}, "nuclear_stopping": {"Na on Tl": {"energy_in_the_laboratory_eV": 111, "eV_Å²": {"r²SCAN": 79.6, "ZBL": 84.6}}, "Tl on Na": {"energy_in_the_laboratory_eV": 989, "eV_Å²": {"r²SCAN": 708.0, "ZBL": 752.0}}}}, {"energy_eV": 300, "area_Å²": {"r²SCAN": 2.37, "LDA": 2.35, "PBE0": 2.37, "ωB97M-V": 2.37, "Hartree–Fock": 2.38, "ZBL": 2.47, "Kr–C": 2.29, "Molière": 2.67}, "formulas'_errors_in_%_of_r²SCAN's_area": {"ZBL": 4.2, "Kr–C": -3.6, "Molière": 12.7}, "nuclear_stopping": {"Na on Tl": {"energy_in_the_laboratory_eV": 334, "eV_Å²": {"r²SCAN": 144.0, "ZBL": 150.0}}, "Tl on Na": {"energy_in_the_laboratory_eV": 2967, "eV_Å²": {"r²SCAN": 1280.0, "ZBL": 1330.0}}}}, {"energy_eV": 1000, "area_Å²": {"r²SCAN": 1.21, "LDA": 1.2, "PBE0": 1.2, "ωB97M-V": 1.21, "Hartree–Fock": 1.21, "ZBL": 1.27, "Kr–C": 1.19, "Molière": 1.41}, "formulas'_errors_in_%_of_r²SCAN's_area": {"ZBL": 5.6, "Kr–C": -1.5, "Molière": 16.8}, "nuclear_stopping": {"Na on Tl": {"energy_in_the_laboratory_eV": 1112, "eV_Å²": {"r²SCAN": 244.0, "ZBL": 257.0}}, "Tl on Na": {"energy_in_the_laboratory_eV": 9890, "eV_Å²": {"r²SCAN": 2170.0, "ZBL": 2290.0}}}}, {"energy_eV": 3000, "area_Å²": {"r²SCAN": 0.599, "LDA": 0.597, "PBE0": 0.599, "ωB97M-V": 0.599, "Hartree–Fock": 0.6, "ZBL": 0.631, "Kr–C": 0.593, "Molière": 0.678}, "formulas'_errors_in_%_of_r²SCAN's_area": {"ZBL": 5.3, "Kr–C": -1.0, "Molière": 13.2}, "nuclear_stopping": {"Na on Tl": {"energy_in_the_laboratory_eV": 3337, "eV_Å²": {"r²SCAN": 363.0, "ZBL": 383.0}}, "Tl on Na": {"energy_in_the_laboratory_eV": 29670, "eV_Å²": {"r²SCAN": 3230.0, "ZBL": 3400.0}}}}]}, "electronic_states": {"about": "In r²SCAN. The screening is the energy as a share of the bare nuclei's repulsion. The spin is the excess of electrons with one spin over those with the other, or 2S. Where S² is well over S(S + 1), the determinant mixes several spin states, and its spin needn't be the true ground state's. Other methods' spins are given where their lowest configuration's differs. A dipole is positive if the second atom's end is. The next configuration's energy is over the lowest's, and is given only where one that was run lies within 1 eV. It has to differ in its numbers of σ, π, δ or φ electrons, or of doubly filled orbitals.", "values": [{"distance_Å": 0.25, "screening": 0.166, "electrons": "34 σ, 38 π, 16 δ, 4 φ", "spin": 2, "S²": 2.07, "highest_filled_level_eV": -2.48, "dipole_D": -3.64, "spin_in_other_methods": {"Hartree–Fock": 4}, "next_configuration_eV": 0.34, "starts_tried": 18}, {"distance_Å": 0.3, "screening": 0.128, "electrons": "32 σ, 40 π, 16 δ, 4 φ", "spin": 0, "S²": 0.0, "highest_filled_level_eV": -3.6, "dipole_D": -4.6, "next_configuration_eV": 0.32, "starts_tried": 14}, {"distance_Å": 0.35, "screening": 0.101, "electrons": "33 σ, 39 π, 16 δ, 4 φ", "spin": 2, "S²": 2.01, "highest_filled_level_eV": -4.32, "dipole_D": -2.22, "next_configuration_eV": 0.2, "starts_tried": 11}, {"distance_Å": 0.4, "screening": 0.0807, "electrons": "34 σ, 38 π, 16 δ, 4 φ", "spin": 2, "S²": 2.01, "highest_filled_level_eV": -5.21, "dipole_D": 1.11, "next_configuration_eV": 0.7, "starts_tried": 11}, {"distance_Å": 0.45, "screening": 0.0652, "electrons": "33 σ, 39 π, 16 δ, 4 φ", "spin": 2, "S²": 2.01, "highest_filled_level_eV": -4.82, "dipole_D": -0.93, "next_configuration_eV": 0.01, "starts_tried": 11}, {"distance_Å": 0.5, "screening": 0.0529, "electrons": "33 σ, 39 π, 16 δ, 4 φ", "spin": 2, "S²": 2.01, "highest_filled_level_eV": -5.75, "dipole_D": 0.32, "spin_in_other_methods": {"MP2": 0, "CCSD(T)": 0}, "starts_tried": 11}, {"distance_Å": 0.6, "screening": 0.0354, "electrons": "32 σ, 40 π, 16 δ, 4 φ", "spin": 0, "S²": 0.0, "highest_filled_level_eV": -6.9, "dipole_D": -0.89, "starts_tried": 8}, {"distance_Å": 0.7, "screening": 0.0245, "electrons": "32 σ, 40 π, 16 δ, 4 φ", "spin": 0, "S²": 0.0, "highest_filled_level_eV": -5.6, "dipole_D": 0.14, "starts_tried": 7}, {"distance_Å": 0.8, "screening": 0.0175, "electrons": "32 σ, 40 π, 16 δ, 4 φ", "spin": 0, "S²": 0.0, "highest_filled_level_eV": -4.94, "dipole_D": 0.35, "next_configuration_eV": 0.49, "starts_tried": 9}, {"distance_Å": 0.9, "screening": 0.0127, "electrons": "33 σ, 39 π, 16 δ, 4 φ", "spin": 2, "S²": 2.01, "highest_filled_level_eV": -4.4, "dipole_D": -2.69, "spin_in_other_methods": {"Hartree–Fock": 4}, "next_configuration_eV": 0.28, "starts_tried": 15}, {"distance_Å": 1.0, "screening": 0.00921, "electrons": "34 σ, 38 π, 16 δ, 4 φ", "spin": 2, "S²": 2.5, "highest_filled_level_eV": -4.58, "dipole_D": -1.59, "spin_in_other_methods": {"Hartree–Fock": 4, "MP2": 4, "CCSD(T)": 4}, "next_configuration_eV": 0.11, "starts_tried": 17}, {"distance_Å": 1.1, "screening": 0.00656, "electrons": "34 σ, 38 π, 16 δ, 4 φ", "spin": 2, "S²": 2.04, "highest_filled_level_eV": -4.54, "dipole_D": -4.0, "next_configuration_eV": 0.87, "starts_tried": 15}, {"distance_Å": 1.2, "screening": 0.00467, "electrons": "34 σ, 38 π, 16 δ, 4 φ", "spin": 2, "S²": 2.02, "highest_filled_level_eV": -4.09, "dipole_D": -4.01, "next_configuration_eV": 0.65, "starts_tried": 10}, {"distance_Å": 1.3, "screening": 0.00335, "electrons": "34 σ, 38 π, 16 δ, 4 φ", "spin": 2, "S²": 2.01, "highest_filled_level_eV": -3.81, "dipole_D": -4.02, "next_configuration_eV": 0.51, "starts_tried": 10}, {"distance_Å": 1.4, "screening": 0.00243, "electrons": "34 σ, 38 π, 16 δ, 4 φ", "spin": 2, "S²": 2.01, "highest_filled_level_eV": -3.62, "dipole_D": -4.07, "next_configuration_eV": 0.41, "starts_tried": 10}, {"distance_Å": 1.5, "screening": 0.00177, "electrons": "34 σ, 38 π, 16 δ, 4 φ", "spin": 2, "S²": 2.01, "highest_filled_level_eV": -3.49, "dipole_D": -4.14, "next_configuration_eV": 0.33, "starts_tried": 11}, {"distance_Å": 1.6, "screening": 0.00131, "electrons": "34 σ, 38 π, 16 δ, 4 φ", "spin": 2, "S²": 2.01, "highest_filled_level_eV": -3.38, "dipole_D": -4.23, "next_configuration_eV": 0.25, "starts_tried": 11}, {"distance_Å": 1.8, "screening": 0.000715, "electrons": "34 σ, 38 π, 16 δ, 4 φ", "spin": 2, "S²": 2.01, "highest_filled_level_eV": -3.21, "dipole_D": -4.45, "next_configuration_eV": 0.07, "starts_tried": 13}, {"distance_Å": 2.0, "screening": 0.000369, "electrons": "35 σ, 37 π, 16 δ, 4 φ", "spin": 2, "S²": 2.01, "highest_filled_level_eV": -3.41, "dipole_D": -1.71, "next_configuration_eV": 0.15, "starts_tried": 13}, {"distance_Å": 2.2, "screening": 0.000153, "electrons": "35 σ, 37 π, 16 δ, 4 φ", "spin": 2, "S²": 2.01, "highest_filled_level_eV": -3.21, "dipole_D": -2.42, "next_configuration_eV": 0.39, "starts_tried": 13}, {"distance_Å": 2.4, "screening": 2e-05, "electrons": "35 σ, 37 π, 16 δ, 4 φ", "spin": 2, "S²": 2.01, "highest_filled_level_eV": -3.05, "dipole_D": -2.97, "spin_in_other_methods": {"LDA": 0, "ωB97M-V": 0, "CCSD(T)": 0}, "next_configuration_eV": 0.32, "starts_tried": 13}, {"distance_Å": 2.6, "screening": -6.02e-05, "electrons": "35 σ, 37 π, 16 δ, 4 φ", "spin": 2, "S²": 2.01, "highest_filled_level_eV": -2.91, "dipole_D": -3.39, "spin_in_other_methods": {"LDA": 0, "PBE0": 0, "ωB97M-V": 0, "MP2": 0, "CCSD(T)": 0}, "next_configuration_eV": 0.15, "starts_tried": 13}, {"distance_Å": 2.8, "screening": -0.000106, "electrons": "35 σ, 37 π, 16 δ, 4 φ", "spin": 2, "S²": 2.01, "highest_filled_level_eV": -2.8, "dipole_D": -3.68, "spin_in_other_methods": {"LDA": 0, "PBE0": 0, "ωB97M-V": 0, "MP2": 0, "CCSD(T)": 0}, "next_configuration_eV": 0.02, "starts_tried": 13}]}, "convergence_with_the_basis": [{"distance_Å": 0.4, "r²SCAN_eV": {"double_zeta": 2616.7, "triple_zeta": 2588.8, "quadruple_zeta": 2586.0}, "triple_over_quadruple_in_%": 0.1}, {"distance_Å": 0.8, "r²SCAN_eV": {"double_zeta": 284.1, "triple_zeta": 280.4, "quadruple_zeta": 279.7}, "triple_over_quadruple_in_%": 0.2}, {"distance_Å": 1.3, "r²SCAN_eV": {"double_zeta": 33.42, "triple_zeta": 33.08, "quadruple_zeta": 33.04}, "triple_over_quadruple_in_%": 0.1}, {"distance_Å": 2.0, "r²SCAN_eV": {"double_zeta": 2.386, "triple_zeta": 2.369, "quadruple_zeta": 2.359}, "triple_over_quadruple_in_%": 0.4}], "against_VASP": {"about": "How close VASP's PAW files can come. These are other runs than those above: r²SCAN without spin and with Fermi smearing of 0.3 eV, for the pair and its atoms, so that both codes treat spin and occupations alike. The values are free energies. VASP had its PBE-made files, a cubic box of 11 Å and the stated cutoff. Its error is against PySCF with all electrons, and includes those of its frozen cores, its overlapping spheres, its cutoff and its box, and that of PySCF's basis. The box's reached 3.5% in tests with Cs, at 3 eV. VASP's error is given as a percentage only where the all-electron repulsion is over 3 eV. A null is a run that didn't converge or finish, as VASP's may not where its spheres overlap far.", "values": [{"distance_Å": 0.9, "all_electrons_eV": 181.7, "VASP_eV": {"Na and Tl at 400 eV": 11.52, "Na_pv and Tl_d at 400 eV": 81.16, "Na_sv_GW and Tl_sv_GW at 900 eV": 227.5}, "error_in_%": {"Na and Tl at 400 eV": -93.7, "Na_pv and Tl_d at 400 eV": -55.3, "Na_sv_GW and Tl_sv_GW at 900 eV": 25.2}}, {"distance_Å": 1.0, "all_electrons_eV": 118.7, "VASP_eV": {"Na and Tl at 400 eV": 10.39, "Na_pv and Tl_d at 400 eV": 51.46, "Na_sv_GW and Tl_sv_GW at 900 eV": 136.1}, "error_in_%": {"Na and Tl at 400 eV": -91.3, "Na_pv and Tl_d at 400 eV": -56.7, "Na_sv_GW and Tl_sv_GW at 900 eV": 14.6}}, {"distance_Å": 1.1, "all_electrons_eV": 77.04, "VASP_eV": {"Na and Tl at 400 eV": 9.536, "Na_pv and Tl_d at 400 eV": 35.89, "Na_sv_GW and Tl_sv_GW at 900 eV": 83.25}, "error_in_%": {"Na and Tl at 400 eV": -87.6, "Na_pv and Tl_d at 400 eV": -53.4, "Na_sv_GW and Tl_sv_GW at 900 eV": 8.1}}, {"distance_Å": 1.2, "all_electrons_eV": 50.39, "VASP_eV": {"Na and Tl at 400 eV": 8.742, "Na_pv and Tl_d at 400 eV": 27.19, "Na_sv_GW and Tl_sv_GW at 900 eV": 52.62}, "error_in_%": {"Na and Tl at 400 eV": -82.6, "Na_pv and Tl_d at 400 eV": -46.0, "Na_sv_GW and Tl_sv_GW at 900 eV": 4.4}}, {"distance_Å": 1.3, "all_electrons_eV": 33.45, "VASP_eV": {"Na and Tl at 400 eV": 7.893, "Na_pv and Tl_d at 400 eV": 21.61, "Na_sv_GW and Tl_sv_GW at 900 eV": 34.42}, "error_in_%": {"Na and Tl at 400 eV": -76.4, "Na_pv and Tl_d at 400 eV": -35.4, "Na_sv_GW and Tl_sv_GW at 900 eV": 2.9}}, {"distance_Å": 1.4, "all_electrons_eV": 22.56, "VASP_eV": {"Na and Tl at 400 eV": 6.954, "Na_pv and Tl_d at 400 eV": 17.29, "Na_sv_GW and Tl_sv_GW at 900 eV": 23.19}, "error_in_%": {"Na and Tl at 400 eV": -69.2, "Na_pv and Tl_d at 400 eV": -23.4, "Na_sv_GW and Tl_sv_GW at 900 eV": 2.8}}, {"distance_Å": 1.5, "all_electrons_eV": 15.45, "VASP_eV": {"Na and Tl at 400 eV": 5.942, "Na_pv and Tl_d at 400 eV": 13.56, "Na_sv_GW and Tl_sv_GW at 900 eV": 15.97}, "error_in_%": {"Na and Tl at 400 eV": -61.5, "Na_pv and Tl_d at 400 eV": -12.2, "Na_sv_GW and Tl_sv_GW at 900 eV": 3.4}}, {"distance_Å": 1.6, "all_electrons_eV": 10.7, "VASP_eV": {"Na and Tl at 400 eV": 4.912, "Na_pv and Tl_d at 400 eV": 10.29, "Na_sv_GW and Tl_sv_GW at 900 eV": 11.14}, "error_in_%": {"Na and Tl at 400 eV": -54.1, "Na_pv and Tl_d at 400 eV": -3.9, "Na_sv_GW and Tl_sv_GW at 900 eV": 4.1}}, {"distance_Å": 1.8, "all_electrons_eV": 5.223, "VASP_eV": {"Na and Tl at 400 eV": 3.052, "Na_pv and Tl_d at 400 eV": 5.368, "Na_sv_GW and Tl_sv_GW at 900 eV": 5.478}, "error_in_%": {"Na and Tl at 400 eV": -41.6, "Na_pv and Tl_d at 400 eV": 2.8, "Na_sv_GW and Tl_sv_GW at 900 eV": 4.9}}, {"distance_Å": 2.0, "all_electrons_eV": 2.49, "VASP_eV": {"Na and Tl at 400 eV": 1.678, "Na_pv and Tl_d at 400 eV": 2.559, "Na_sv_GW and Tl_sv_GW at 900 eV": 2.615}}, {"distance_Å": 2.2, "all_electrons_eV": 1.031, "VASP_eV": {"Na and Tl at 400 eV": 0.745, "Na_pv and Tl_d at 400 eV": 1.073, "Na_sv_GW and Tl_sv_GW at 900 eV": 1.093}}]}, "run_times": ["a free atom's levels in PySCF, in r²SCAN and then Hartree–Fock, to choose its frozen core, 2 runs (1 atoms): 3 to 9 s each on 16 vCPUs (AMD EPYC).", "all-electron runs of a free atom in PySCF: a search of its configurations in r²SCAN, and then LDA, PBE0, ωB97M-V, Hartree–Fock, MP2 and CCSD(T), 2 runs (1 atoms): 10 to 54 s each on 16 vCPUs (AMD EPYC, Intel Xeon).", "all-electron runs of the pair at each distance in PySCF: a search of its configurations in r²SCAN, and then LDA, PBE0, ωB97M-V, Hartree–Fock, MP2 and CCSD(T) (2 atoms): 2,540 s on 32 vCPUs (AMD EPYC).", "a search of the pair's configurations, in all-electron Hartree–Fock in PySCF (2 atoms): 1,758 s on 16 vCPUs (AMD EPYC).", "all-electron r²SCAN single points without spin in PySCF, of the pair and its atoms (2 atoms): 140 s on 16 vCPUs (Intel Xeon)."]}